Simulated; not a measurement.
{"formula": "TaAgAl", "space_group": "P2_1/m", "property": "plasma frequency and Fermi velocity", "method": {"name": "r²SCAN", "program": "The DFT code and BoltzTraP2 26.3.1", "known_error": "In our tests on 28 metals, its plasma frequencies missed the measured ones by 13% in the median and were mostly too high, most of all in the magnets Fe and FeSn, at 1.7 and 2.6 times the measured."}, "notes": ["BoltzTraP2 interpolated the bands from 1519 irreducible k-points. The sums over the Fermi surface are at 300 K, without spin–orbit coupling. The plasma frequency is Drude's, unscreened. All electrons are taken to have one mean free path λ, which isn't calculated. Correlations that make electrons heavier are left out."], "structure": {"cell": {"a": 2.9, "b": 4.536, "c": 7.679, "beta": 96.4}, "sites": [["Ta", "2e", 0.1441, 0.25, 0.0995], ["Ag", "2e", 0.7353, 0.25, 0.4389], ["Al", "2e", 0.3643, 0.25, 0.7665]], "relaxed_in": "r²SCAN", "starting_structure": "a calculated one from the Alexandria database"}, "values": {"plasma_frequency_eV": 4.38, "rms_fermi_velocity_1e5_m_per_s": 5.16, "resistivity_times_mean_free_path_1e-16_ohm_m2": 14.0, "lowest_plasma_frequency_eV": 3.87, "highest_plasma_frequency_eV": 5.08, "resistivity_times_mean_free_path_along_best_axis_1e-16_ohm_m2": 10.6, "resistivity_times_mean_free_path_along_worst_axis_1e-16_ohm_m2": 17.3}, "ground_state": {"method": "r²SCAN", "program": "dft", "energy_above_hull_meV_per_atom": 84, "magnetic_order": "none"}, "notes_on_the_results": {"notes": ["The plasma frequency is 5.08 eV along b, 4.08 at 20° from the normal to the bc plane and 3.87 along [10−1], with a root mean square of 4.38. On their own k-mesh, these sums have 0.46 states per eV and atom at the Fermi level.", "The resistivity times λ is 10.6 × 10⁻¹⁶ Ω m² along b, 16.3 at 4° from the normal to the ab plane and 17.3 at 4° from a, with a harmonic mean of 14.0."]}, "run_times": {"this_property": ["r²SCAN single point with band energies (6 atoms, 440 k-points, bands at 222 k-points): 13 s on 4 vCPUs (AMD EPYC).", "r²SCAN single point with band energies, 4 runs (6 atoms, 440 k-points): from 8 s (bands at 320 k-points) to 11 s (bands at 1,519 k-points) on 16 vCPUs (AMD EPYC), summing to 38 s.", "BoltzTraP2, band interpolation and Boltzmann transport, 3 runs (6 atoms, 4 bands): from 6 s (222 irreducible k-points) to 12 s (1,519 irreducible k-points) on 4 vCPUs (AMD EPYC), summing to 25 s.", "Together these used 13 vCPU-minutes."]}}